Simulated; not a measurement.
{"material": "amorphous SiO₂/largely crystalline HfO₂ with an oxide layer of Rb, at 10.9×10¹⁴ cations/cm²", "family": "thinner and thicker dipole layers between amorphous silica and largely crystalline hafnia", "design": {"dopant": "Rb", "codopant": null, "share": 50, "cations": 12}, "added_cations_1e14_per_cm2": {"Rb": 10.88}, "method": "Learned potentials made this structure. NEP89 quenched the two films, and PET-MAD relaxed them, and then, with every mass set to 25 u, melted the middle of the stack at 5000 K, held it at 3200 K for 4.5 ps, cooled it to 1400 K in 9 ps and then to 100 K, and relaxed it. r²SCAN at 500 eV (PAW, Γ point, dipole correction) then relaxed it for up to 12 steps, towards 0.12 eV/Å. Atoms tagged 0 stayed where the potentials put them, and those tagged 2 moved as one body. The undoped stacks' and crystalline oxides' values were calculated beforehand in the DFT code, with the same PAW files. A threshold shift is the vacuum step of a blank, which is the same stack with a layer of HfO₂, less this stack's. The blank's layer has as many cations as this one. What HSE06 adds to the blank is taken from a blank with eight. No cell was tested for whether bonds still join the silica to the hafnia.", "check_against_measurements": "At this dose the method failed its check. With La, Al and Y, mean shifts from the blank were 0.37 V off, where predicting no shift gives 0.29, though the three came out in the measured order. From the stack with no layer, which wasn't the check's zero, they were 0.20 V off. The measured values were interpolated or scaled from other doses, and the other elements and quantities are unchecked at this one. No measured shift was compared for Rb.", "limits": "There is no silicon channel, gate metal or fixed charge, and the layer was put at the interface by hand. The potentials have no explicit long-range electrostatics. PET-MAD's energies favour large dipoles more than r²SCAN's do, so it probably exaggerates differences between layers. The slab's free faces can set its gap. The melt's height is fixed by an assumed volume for each oxide, which the added thickness mostly repeats.", "note": "This is one small glass. Its step scatters from glass to glass by 0.6 to 1.2 V, depending on the layer, so only the mean of many is a prediction. A state's shares are as the DFT code divides it among the atoms, and another division would give other shares.", "zero_of_the_shifts": "The blank only adds HfO₂ to HfO₂, which should shift nothing, yet its vacuum step lies 0.41 ± 0.05 V from that of the stack with no layer, for an unknown cause. So the zero of these shifts is unsure by about that much, and those from the blank were mostly more negative than the measured ones.", "threshold_shift_of_all_cells_V": {"mean": -2.973, "standard_error": 0.124, "cells": 98, "mean_from_the_stack_with_no_layer": -2.576}, "r2SCAN": {"vacuum_step_hafnia_less_silica_eV": 0.61, "slab_gap_eV": 3.35, "highest_filled_state_shares": {"O": 0.95, "Si": 0.0, "Hf": 0.05, "Rb": 0.0}, "lowest_empty_state_shares": {"O": 0.37, "Si": 0.03, "Hf": 0.03, "Rb": 0.57}, "threshold_shift_V": -2.404, "largest_force_left_eV_per_angstrom": 0.113, "dopants": {"Rb": {"effective_coordination_number": 5.45, "oxygen_bond_angstrom": 2.883, "share_of_its_oxygens_on_Si": 0.56, "share_of_its_oxygens_on_Hf": 0.5}}, "Si_O_Si_bridges": 46, "oxygens_on_one_Si": 6, "O_O_bonds": 0}, "structure_from_the_learned_potentials": {"cell_angstrom": [10.5, 10.5, 31.0], "elements": "O O O O O O O O O O Si O O Si O Si O Si Si Si O O Si O Si Si O O O O O O O O O Si Si Si Si O O O O Si Si Si Si O O O O O O Si O Si Si Si O Si Si O O O Si O O O O O O O O O Hf O O Hf O O O O Hf Hf O Hf Hf O O O O O O O Hf Hf Hf O O O Hf O O O O Hf O O O O O Hf Hf O O O O Hf O O O Hf Hf O O Hf Hf O O O Hf O Hf O O Hf Hf O Hf O Hf O O O Rb O O Rb Rb O Rb Rb O O O Rb Rb Rb Rb Rb Rb Rb", "tags": "111111010110011001101100110001111110100000001100101011010100010101000000212212122222111121121111122112211112221212222211212122112222211111212211111111111111111111", "positions_angstrom": [[4.843, 3.896, 12.148], [3.719, 10.158, 11.95], [8.424, 9.757, 10.398], [0.342, 10.387, 10.778], [10.488, 4.282, 10.406], [2.236, 4.423, 11.386], [4.453, 9.65, 6.827], [9.13, 0.505, 12.641], [8.537, 1.467, 6.378], [9.21, 6.438, 11.119], [3.764, 4.938, 11.773], [7.376, 3.233, 5.065], [0.946, 4.693, 7.067], [4.482, 6.999, 13.922], [5.626, 0.088, 10.56], [6.876, 3.673, 8.989], [5.668, 2.308, 6.59], [2.945, 1.021, 12.512], [0.144, 0.841, 12.091], [7.638, 4.477, 6.106], [7.731, 4.521, 10.084], [6.966, 2.114, 9.488], [7.037, 1.801, 5.851], [3.736, 7.984, 8.886], [7.296, 6.23, 14.837], [9.786, 10.081, 9.585], [4.227, 7.091, 6.479], [0.634, 2.072, 6.659], [2.06, 8.692, 6.96], [0.245, 6.682, 13.367], [5.783, 6.061, 14.235], [4.101, 5.948, 10.493], [6.701, 9.876, 12.559], [1.384, 0.458, 13.056], [8.9, 8.437, 12.685], [10.15, 5.696, 7.091], [9.336, 6.865, 12.706], [1.544, 3.213, 7.396], [5.978, 0.838, 9.238], [6.539, 0.26, 5.474], [0.088, 8.867, 8.793], [5.784, 6.479, 8.456], [7.687, 3.846, 7.604], [4.573, 2.698, 7.716], [5.248, 9.404, 11.756], [4.876, 7.087, 9.689], [0.469, 8.68, 7.211], [9.09, 5.178, 5.966], [5.552, 8.132, 10.696], [5.279, 3.87, 8.631], [2.498, 1.932, 11.208], [10.352, 9.984, 6.435], [3.602, 1.569, 13.842], [8.228, 9.735, 12.059], [9.738, 0.863, 8.566], [1.318, 3.22, 10.682], [5.798, 6.813, 6.849], [9.261, 5.208, 10.078], [4.536, 1.378, 8.672], [9.944, 0.983, 6.965], [3.575, 8.362, 7.297], [3.468, 6.011, 13.065], [6.461, 5.6, 6.02], [4.84, 8.326, 13.084], [6.073, 9.755, 6.69], [3.851, 7.422, 15.371], [9.519, 5.755, 8.584], [6.605, 8.215, 6.538], [3.15, 3.108, 7.056], [6.627, 10.364, 8.106], [1.504, 2.949, 8.984], [10.481, 7.232, 6.694], [4.616, 1.32, 24.117], [2.714, 1.84, 18.375], [1.114, 8.041, 25.507], [1.112, 9.295, 23.924], [2.275, 4.306, 20.021], [6.363, 5.456, 24.406], [1.313, 10.045, 20.035], [1.116, 6.569, 24.119], [6.362, 4.082, 25.877], [8.11, 9.297, 23.924], [9.864, 5.458, 24.407], [4.616, 2.789, 25.508], [3.246, 8.187, 21.246], [0.936, 4.244, 21.742], [4.307, 7.411, 17.397], [0.29, 2.356, 21.469], [8.114, 6.572, 24.117], [9.906, 5.342, 22.155], [8.364, 0.251, 20.263], [1.117, 4.044, 23.927], [1.184, 3.868, 16.732], [6.386, 0.216, 22.318], [2.874, 6.3, 20.344], [1.394, 8.942, 21.82], [10.271, 0.84, 20.382], [2.866, 1.642, 25.934], [2.864, 4.083, 25.885], [6.118, 8.01, 18.216], [1.24, 3.298, 18.526], [9.859, 1.643, 25.934], [2.866, 6.893, 25.935], [2.596, 5.38, 22.252], [4.588, 0.226, 20.131], [9.626, 6.355, 19.955], [2.77, 10.452, 22.323], [6.363, 9.333, 25.882], [8.114, 1.325, 24.108], [4.614, 6.572, 24.115], [8.42, 7.65, 20.974], [9.862, 0.207, 24.408], [3.055, 0.045, 18.988], [6.363, 6.89, 25.934], [9.864, 6.893, 25.933], [4.62, 9.296, 23.922], [4.611, 4.044, 23.926], [2.864, 0.207, 24.407], [6.115, 8.348, 21.545], [10.013, 10.01, 22.117], [1.113, 1.32, 24.124], [4.634, 9.666, 21.815], [4.616, 8.041, 25.506], [0.852, 7.272, 20.704], [2.864, 9.334, 25.876], [8.114, 2.791, 25.503], [7.241, 6.473, 17.583], [4.764, 6.0, 20.095], [8.114, 4.049, 23.921], [6.368, 1.64, 25.931], [8.113, 8.041, 25.508], [9.862, 4.085, 25.878], [6.366, 0.204, 24.406], [10.325, 4.493, 19.607], [10.403, 1.718, 18.61], [6.482, 6.489, 20.87], [7.943, 9.441, 21.757], [3.58, 9.48, 17.462], [1.114, 2.793, 25.511], [9.241, 7.092, 18.161], [2.865, 5.455, 24.411], [9.859, 9.334, 25.879], [7.613, 5.52, 19.454], [6.432, 5.296, 22.313], [7.883, 3.072, 21.591], [5.384, 5.753, 17.2], [8.202, 6.008, 13.503], [8.264, 9.678, 17.724], [0.812, 4.161, 13.914], [7.41, 7.589, 15.724], [8.309, 3.245, 17.793], [1.771, 7.689, 11.402], [2.722, 6.841, 18.396], [0.159, 2.396, 11.7], [7.716, 5.114, 15.952], [0.753, 6.712, 16.247], [7.204, 2.961, 12.481], [4.286, 3.914, 15.267], [4.46, 3.098, 21.416], [1.761, 0.927, 15.787], [5.347, 10.063, 15.152], [2.493, 0.098, 9.261]]}, "structure_after_r2SCAN": {"cell_angstrom": [10.5, 10.5, 31.0], "elements": "O O O O O O O O O O Si O O Si O Si O Si Si Si O O Si O Si Si O O O O O O O O O Si Si Si Si O O O O Si Si Si Si O O O O O O Si O Si Si Si O Si Si O O O Si O O O O O O O O O Hf O O Hf O O O O Hf Hf O Hf Hf O O O O O O O Hf Hf Hf O O O Hf O O O O Hf O O O O O Hf Hf O O O O Hf O O O Hf Hf O O Hf Hf O O O Hf O Hf O O Hf Hf O Hf O Hf O O O Rb O O Rb Rb O Rb Rb O O O Rb Rb Rb Rb Rb Rb Rb", "tags": "111111010110011001101100110001111110100000001100101011010100010101000000212212122222111121121111122112211112221212222211212122112222211111212211111111111111111111", "positions_angstrom": [[4.857, 3.788, 11.852], [3.751, 10.159, 11.989], [8.419, 9.754, 10.402], [0.343, 10.367, 10.76], [10.433, 4.201, 10.408], [2.205, 4.391, 11.361], [4.453, 9.65, 6.827], [9.162, 0.404, 12.679], [8.537, 1.467, 6.378], [9.3, 6.481, 11.022], [3.761, 4.868, 11.678], [7.376, 3.233, 5.065], [0.946, 4.693, 7.067], [4.591, 6.867, 13.837], [5.602, 0.051, 10.528], [6.876, 3.673, 8.989], [5.668, 2.308, 6.59], [2.94, 1.015, 12.508], [0.152, 0.786, 12.094], [7.638, 4.477, 6.106], [7.724, 4.537, 10.076], [6.972, 2.109, 9.478], [7.037, 1.801, 5.851], [3.736, 7.984, 8.886], [7.42, 6.004, 14.612], [9.778, 10.074, 9.582], [4.227, 7.091, 6.479], [0.634, 2.072, 6.659], [2.06, 8.692, 6.96], [0.31, 6.836, 13.267], [5.923, 5.926, 13.963], [4.051, 5.948, 10.44], [6.676, 9.915, 12.548], [1.403, 0.372, 13.019], [8.716, 8.332, 12.669], [10.15, 5.696, 7.091], [9.388, 6.851, 12.614], [1.544, 3.213, 7.396], [5.978, 0.838, 9.238], [6.539, 0.26, 5.474], [0.088, 8.867, 8.793], [5.784, 6.479, 8.456], [7.687, 3.846, 7.604], [4.573, 2.698, 7.716], [5.257, 9.381, 11.754], [4.871, 7.079, 9.681], [0.469, 8.68, 7.211], [9.09, 5.178, 5.966], [5.574, 8.113, 10.675], [5.279, 3.87, 8.631], [2.471, 1.894, 11.188], [10.352, 9.984, 6.435], [3.544, 1.609, 13.837], [8.196, 9.698, 12.06], [9.738, 0.863, 8.566], [1.296, 3.179, 10.685], [5.798, 6.813, 6.849], [9.264, 5.191, 10.064], [4.536, 1.378, 8.672], [9.944, 0.983, 6.965], [3.575, 8.362, 7.297], [3.543, 5.889, 13.005], [6.461, 5.6, 6.02], [4.847, 8.249, 13.027], [6.073, 9.755, 6.69], [4.003, 7.219, 15.306], [9.519, 5.755, 8.584], [6.605, 8.215, 6.538], [3.15, 3.108, 7.056], [6.627, 10.364, 8.106], [1.504, 2.949, 8.984], [10.481, 7.232, 6.694], [4.403, 1.34, 23.784], [2.442, 1.644, 18.171], [0.901, 8.061, 25.173], [0.898, 9.314, 23.59], [2.206, 4.263, 19.735], [6.149, 5.476, 24.073], [0.995, 10.015, 19.678], [0.903, 6.589, 23.785], [6.149, 4.101, 25.543], [7.897, 9.316, 23.59], [9.65, 5.478, 24.073], [4.402, 2.809, 25.175], [3.026, 8.382, 20.663], [0.783, 4.237, 21.415], [4.321, 7.188, 17.409], [0.165, 2.349, 21.115], [7.9, 6.592, 23.783], [9.716, 5.333, 21.826], [8.147, 0.269, 19.899], [0.904, 4.063, 23.593], [1.257, 3.827, 16.482], [6.195, 0.26, 21.986], [2.667, 6.338, 20.024], [1.169, 9.0, 21.491], [10.047, 0.873, 20.023], [2.652, 1.661, 25.601], [2.65, 4.102, 25.551], [6.217, 7.947, 17.879], [1.123, 3.262, 18.269], [9.646, 1.663, 25.6], [2.652, 6.913, 25.601], [2.426, 5.432, 21.919], [4.444, 0.308, 19.855], [9.484, 6.314, 19.763], [2.559, 10.472, 21.982], [6.15, 9.353, 25.548], [7.901, 1.344, 23.774], [4.4, 6.591, 23.782], [8.236, 7.678, 20.671], [9.648, 0.227, 24.074], [2.882, -0.136, 18.816], [6.149, 6.91, 25.6], [9.65, 6.912, 25.599], [4.406, 9.316, 23.588], [4.398, 4.064, 23.592], [2.65, 0.227, 24.073], [5.932, 8.377, 21.267], [9.801, 10.07, 21.791], [0.899, 1.339, 23.79], [4.459, 9.698, 21.497], [4.402, 8.06, 25.173], [0.719, 7.253, 20.448], [2.651, 9.354, 25.542], [7.9, 2.811, 25.169], [7.302, 6.383, 17.308], [4.598, 6.441, 19.567], [7.9, 4.068, 23.587], [6.155, 1.66, 25.598], [7.9, 8.061, 25.174], [9.649, 4.104, 25.544], [6.153, 0.224, 24.072], [10.258, 4.495, 19.366], [10.137, 1.78, 18.258], [6.34, 6.56, 20.515], [7.742, 9.485, 21.427], [3.505, 9.257, 17.37], [0.9, 2.812, 25.177], [9.214, 7.038, 17.94], [2.651, 5.474, 24.078], [9.645, 9.354, 25.545], [7.526, 5.468, 19.229], [6.147, 5.346, 21.925], [7.701, 3.118, 21.282], [5.447, 5.576, 17.076], [8.408, 5.75, 13.334], [8.359, 9.578, 17.332], [0.61, 4.221, 13.839], [7.608, 7.381, 15.441], [7.758, 3.032, 17.76], [1.942, 7.792, 11.491], [2.509, 6.619, 18.06], [0.149, 2.342, 11.724], [7.732, 4.873, 15.736], [0.734, 6.779, 16.068], [7.164, 2.96, 12.506], [4.056, 3.927, 15.343], [4.263, 2.991, 21.153], [1.482, 0.949, 15.686], [5.062, 9.992, 15.162], [2.517, 0.076, 9.273]]}, "run_times": ["melt and quench of 2 cells with the learned potential PET-MAD, 64 runs (162 atoms): 3,650 to 7,437 s each on 4 vCPUs (AMD EPYC).", "r²SCAN relaxation, 106 runs (162 atoms): 187 to 972 s each on 16 vCPUs (AMD EPYC, Intel Xeon).", "HSE06 single point, 4 runs (162 atoms): 448 to 1,031 s each on 16 vCPUs (AMD EPYC, Intel Xeon).", "r²SCAN relaxation (162 atoms): 435 s on 16 vCPUs (AMD EPYC)."]}